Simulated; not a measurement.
{"formula": "Tl4PbSe3", "space_group": "P4/ncc", "property": "band gap", "method": {"name": "HSE06, without phonons or spin–orbit coupling, but for the values that name the coupling", "program": "dft", "known_error": "In our tests on 27 semiconductors to which it gave under 1 eV, HSE06 missed the measured gap by 0.2 eV on average."}, "notes": ["The change that spin–orbit coupling makes to the gap is from HSE06 made self-consistent with it.", "The gap with the coupling is the one to compare with measurement.", "In our tests on 16 gaps under 4 eV, HSE06 with the coupling was 0.2 eV narrower than measured on average, and it can be 1 eV narrower in an ionic crystal."], "caution": "Some of these results are doubtful; see the notes after them.", "structure": {"origin_choice": 2, "cell": {"a": 8.489, "c": 12.782}, "sites": [["Tl", "16g", 0.0802, 0.6292, 0.0943], ["Pb", "4c", 0.25, 0.25, 0.2154], ["Se", "4c", 0.25, 0.25, 0.4933], ["Se", "8f", 0.0814, 0.9186, 0.25]], "relaxed_in": "r²SCAN+rVV10", "starting_structure": "a calculated one from the Materials Project"}, "values": {"band_gap_eV": 0.37, "gap_type": "direct", "valence_top_at": "Γ", "conduction_bottom_at": "Γ", "least_direct_gap_eV": 0.37, "band_gap_with_spin_orbit_eV": 0.07, "least_direct_gap_with_spin_orbit_eV": 0.07}, "measured": ["Measured: band gap 0.34 eV (tetragonal, single crystal, ellipsometry / UV-vis diffuse reflectance)."], "ground_state": {"method": "r²SCAN+rVV10", "program": "dft", "energy_above_hull_meV_per_atom": 0, "band_gap_eV": 0.32, "band_gap_with_spin_orbit_eV": 0.0, "magnetic_order": "none"}, "notes_on_the_results": {"notes": ["In so narrow a gap the coupling may have inverted the bands, which this calculation doesn't check."]}, "run_times": {"this_property": ["HSE06 single point with band energies, 2 runs (32 atoms, bands at 2 k-points): 45 s (8 k-points) and 65 s (18 k-points) on 32 vCPUs (Intel Xeon).", "HSE06+SOC single point (32 atoms, 18 k-points): 22 min on 8 vCPUs (Intel Xeon).", "HSE06+SOC single point with band energies, 3 runs (32 atoms, 18 k-points, bands at 5 k-points): 22 min each on 8 vCPUs (AMD EPYC), summing to 66 min.", "Together these used 13 vCPU-hours."]}}